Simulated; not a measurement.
{"material": "amorphous SiO₂/largely crystalline HfO₂ with an oxide layer of 75% V and 25% Sr", "family": "dipole layers between amorphous silica and largely crystalline hafnia", "design": {"dopant": "V", "codopant": "Sr", "share": 25}, "added_cations_1e14_per_cm2": {"Sr": 1.81, "V": 5.44}, "method": "Learned potentials made this structure. NEP89 quenched the two films, and PET-MAD relaxed them, and then, with every mass set to 25 u, melted the middle of the stack at 5000 K, held it at 3200 K for 4.5 ps, cooled it to 1400 K in 9 ps and then to 100 K, and relaxed it. r²SCAN at 500 eV (PAW, Γ point, dipole correction) then relaxed it for up to 12 steps, towards 0.12 eV/Å. Atoms tagged 0 stayed where the potentials put them, and those tagged 2 moved as one body. The undoped stacks' and crystalline oxides' values were calculated beforehand in the DFT code, with the same PAW files. A threshold shift is the vacuum step of a blank, which is the same stack with a layer of HfO₂, less this stack's.", "check_against_measurements": "This method missed its check: for six elements, differences between mean shifts were 0.32 V off, where 0.25 was allowed and predicting no change gives 0.44. That supports a large change's direction, and not its size. The other quantities are unchecked. Measured with Sr alone, in other stacks: the most negative of five caps of unknown dose (Kirsch et al., Applied Physics Letters, 2008), whose shifts were 0.25 to 0.6 V in size (Sivasubramani et al., VLSI Symposium 2007). No measured shift was compared for V.", "limits": "There is no silicon channel, gate metal or fixed charge, and the layer was put at the interface by hand. The potentials have no explicit long-range electrostatics. PET-MAD's energies favour large dipoles more than r²SCAN's do, so it probably exaggerates differences between layers. The slab's free faces can set its gap. The melt's height is fixed by an assumed volume for each oxide, which the added thickness mostly repeats.", "note": "This is one small glass. Its step scatters from glass to glass by 0.6 to 1.2 V, depending on the layer, so only the mean of many is a prediction. A state's shares are as the DFT code divides it among the atoms, and another division would give other shares.", "zero_of_the_shifts": "The blank only adds HfO₂ to HfO₂, which should shift nothing, yet its vacuum step lies 0.26 ± 0.05 V from that of the stack with no layer, for an unknown cause. So the zero of these shifts is unsure by about that much, and those from the blank were mostly more negative than the measured ones.", "threshold_shift_of_all_cells_V": {"mean": -0.378, "standard_error": 0.071, "cells": 126, "mean_from_the_stack_with_no_layer": -0.111}, "r2SCAN": {"vacuum_step_hafnia_less_silica_eV": -1.204, "slab_gap_eV": 2.315, "highest_filled_state_shares": {"O": 0.95, "Si": 0.0, "Hf": 0.05, "Sr": 0.0, "V": 0.0}, "lowest_empty_state_shares": {"O": 0.26, "Si": 0.0, "Hf": 0.04, "Sr": 0.0, "V": 0.7}, "threshold_shift_V": 0.114, "largest_force_left_eV_per_angstrom": 0.063, "dopants": {"Sr": {"effective_coordination_number": 5.73, "oxygen_bond_angstrom": 2.532, "share_of_its_oxygens_on_Si": 0.38, "share_of_its_oxygens_on_Hf": 0.38}, "V": {"effective_coordination_number": 3.93, "oxygen_bond_angstrom": 1.734, "share_of_its_oxygens_on_Si": 0.14, "share_of_its_oxygens_on_Hf": 0.75}}, "Si_O_Si_bridges": 46, "oxygens_on_one_Si": 4, "O_O_bonds": 0}, "structure_from_the_learned_potentials": {"cell_angstrom": [10.5, 10.5, 30.0], "elements": "O O O Si O O Si Si O O O O O O Si O O Si Si O O O Si O O Si Si Si Si O O O Si Si O O O O O O O O O Si O Si O O O O O O Si Si Si O Si O Si O Si O O Si O Si Si O O O O O O O Hf Hf O O O Hf O O O Hf O Hf Hf O O O O Hf O Hf O O Hf O Hf O Hf O O Hf O Hf O O O O O O Hf O O O O Hf Hf Hf O O O O O Hf O Hf O O O Hf Hf Hf O O Hf O Hf O O O O O O Sr V V V V Sr O O O O O O O O O O O O V V O O O O", "tags": "0101010001001100011110011111000000101000011100110011001110000000111100112121111221111222211111112111122221221222211122112221111212112112212211211111111111111111111111111", "positions_angstrom": [[1.491, 1.993, 8.883], [2.165, 4.248, 10.275], [9.067, 2.102, 5.377], [5.862, 9.552, 10.777], [9.126, 8.83, 7.535], [2.761, 6.026, 12.127], [10.117, 4.784, 8.259], [3.852, 3.66, 6.546], [1.049, 8.034, 7.601], [5.382, 8.209, 10.09], [8.272, 7.332, 5.534], [5.706, 0.946, 8.104], [7.543, 2.076, 9.858], [0.356, 10.117, 9.087], [5.2, 6.271, 7.16], [8.322, 10.027, 5.339], [3.523, 3.583, 8.106], [0.815, 0.911, 9.902], [2.093, 4.594, 11.863], [0.51, 4.602, 12.241], [9.098, 9.035, 12.018], [2.605, 4.09, 5.634], [10.39, 8.672, 8.537], [1.888, 0.489, 11.078], [9.072, 6.303, 11.744], [8.576, 2.083, 11.108], [7.941, 9.946, 12.663], [9.65, 4.812, 11.413], [1.323, 4.971, 6.008], [8.034, 4.657, 5.731], [4.728, 7.453, 6.155], [4.507, 6.543, 8.608], [7.152, 0.854, 8.855], [3.943, 8.838, 6.45], [2.874, 8.394, 13.256], [4.949, 4.838, 6.456], [9.99, 4.741, 9.833], [9.481, 3.463, 7.555], [6.614, 1.457, 5.658], [8.233, 0.871, 7.636], [0.058, 4.29, 5.269], [7.091, 10.08, 9.834], [2.869, 3.568, 12.788], [4.005, 7.918, 9.29], [1.112, 4.947, 7.636], [1.286, 8.006, 5.989], [10.049, 1.583, 10.665], [3.696, 2.234, 10.372], [4.82, 10.1, 6.024], [6.773, 6.34, 7.422], [8.615, 3.59, 11.707], [9.92, 7.789, 9.789], [9.26, 3.594, 5.937], [5.319, 1.043, 6.514], [2.71, 3.031, 9.365], [2.841, 7.962, 10.421], [3.445, 1.006, 11.397], [9.29, 6.03, 7.619], [9.034, 8.709, 5.91], [0.013, 8.662, 5.261], [8.076, 6.075, 6.538], [2.578, 8.879, 5.6], [1.52, 6.485, 5.511], [8.101, 0.973, 6.013], [6.506, 9.363, 12.242], [2.385, 7.574, 11.956], [9.81, 7.714, 11.394], [0.781, 7.782, 12.002], [3.565, 8.89, 8.029], [4.25, 2.17, 6.118], [4.566, 10.469, 10.887], [8.063, 1.047, 12.278], [6.958, 5.348, 24.033], [5.434, 6.92, 20.211], [4.246, 5.586, 24.133], [4.755, 8.936, 20.498], [10.375, 3.222, 17.133], [5.179, 3.656, 20.335], [2.626, 3.77, 17.569], [4.363, 1.683, 24.172], [8.27, 0.234, 24.175], [2.178, 3.96, 20.658], [7.628, 3.469, 16.881], [9.67, 8.755, 20.317], [9.499, 5.622, 16.119], [7.028, 7.276, 23.347], [1.464, 3.542, 22.564], [5.324, 7.298, 24.566], [0.044, 3.466, 24.152], [0.374, 5.721, 18.667], [0.687, 10.187, 20.688], [0.992, 3.744, 18.69], [3.956, 6.726, 15.238], [4.045, 2.367, 17.081], [8.406, 1.257, 21.83], [9.867, 3.617, 19.967], [9.62, 9.056, 23.968], [3.451, 9.434, 22.027], [1.815, 7.235, 19.363], [7.486, 5.432, 18.851], [9.622, 1.572, 20.198], [8.086, 8.034, 24.739], [8.373, 6.158, 22.202], [9.236, 5.085, 23.727], [5.753, 1.932, 22.739], [3.85, 5.087, 20.565], [2.777, 2.092, 23.091], [4.956, 5.373, 22.318], [8.808, 10.308, 19.391], [2.392, 4.998, 23.57], [3.041, 10.475, 24.332], [8.545, 8.989, 22.258], [6.448, 3.854, 22.585], [2.981, 0.841, 17.983], [2.96, 1.001, 20.64], [2.743, 6.763, 21.21], [10.319, 6.745, 24.213], [4.236, 8.912, 23.802], [3.817, 5.512, 16.863], [6.909, 0.295, 18.773], [4.693, 3.633, 24.647], [5.554, 10.493, 24.293], [8.081, 3.273, 23.631], [5.984, 0.042, 20.646], [0.278, 7.143, 20.871], [9.067, 5.502, 20.384], [5.581, 6.628, 17.536], [9.447, 1.777, 23.509], [5.128, 4.069, 17.541], [0.268, 0.328, 24.12], [5.591, 1.677, 18.158], [6.616, 3.559, 18.908], [6.89, 0.093, 22.667], [0.061, 7.133, 16.808], [0.302, 8.364, 18.53], [2.939, 7.326, 24.028], [1.75, 0.196, 22.599], [4.678, 1.794, 15.25], [1.356, 6.803, 22.821], [5.861, 8.747, 22.399], [0.384, 1.863, 21.988], [0.051, 5.028, 22.149], [0.898, 8.772, 22.936], [7.563, 4.135, 20.981], [7.978, 9.97, 14.265], [1.466, 10.422, 14.019], [3.326, 2.68, 14.29], [8.724, 9.814, 15.906], [9.131, 3.912, 16.184], [2.156, 0.354, 19.396], [7.046, 1.912, 14.967], [3.338, 5.927, 18.863], [10.177, 0.027, 15.806], [7.598, 0.262, 16.806], [2.131, 6.895, 16.961], [0.853, 1.644, 19.09], [0.85, 7.88, 15.073], [3.523, 1.164, 12.983], [7.868, 2.041, 19.258], [9.061, 3.194, 14.697], [2.023, 2.09, 15.059], [6.158, 8.843, 18.772], [8.282, 7.448, 19.698], [2.668, 7.871, 15.156], [6.52, 7.034, 18.849], [3.694, 4.058, 15.288], [3.066, 9.321, 15.723], [8.835, 8.265, 16.544], [2.966, 9.025, 19.418]]}, "structure_after_r2SCAN": {"cell_angstrom": [10.5, 10.5, 30.0], "elements": "O O O Si O O Si Si O O O O O O Si O O Si Si O O O Si O O Si Si Si Si O O O Si Si O O O O O O O O O Si O Si O O O O O O Si Si Si O Si O Si O Si O O Si O Si Si O O O O O O O Hf Hf O O O Hf O O O Hf O Hf Hf O O O O Hf O Hf O O Hf O Hf O Hf O O Hf O Hf O O O O O O Hf O O O O Hf Hf Hf O O O O O Hf O Hf O O O Hf Hf Hf O O Hf O Hf O O O O O O Sr V V V V Sr O O O O O O O O O O O O V V O O O O", "tags": "0101010001001100011110011111000000101000011100110011001110000000111100112121111221111222211111112111122221221222211122112221111212112112212211211111111111111111111111111", "positions_angstrom": [[1.491, 1.993, 8.883], [2.149, 4.244, 10.274], [9.067, 2.102, 5.377], [5.883, 9.525, 10.733], [9.126, 8.83, 7.535], [2.774, 5.98, 12.154], [10.117, 4.784, 8.259], [3.852, 3.66, 6.546], [1.049, 8.034, 7.601], [5.376, 8.161, 10.113], [8.272, 7.332, 5.534], [5.706, 0.946, 8.104], [7.554, 2.047, 9.886], [0.351, 10.108, 9.126], [5.2, 6.271, 7.16], [8.322, 10.027, 5.339], [3.523, 3.583, 8.106], [0.844, 0.908, 9.917], [2.073, 4.562, 11.87], [0.495, 4.629, 12.224], [9.118, 9.036, 11.841], [2.605, 4.09, 5.634], [10.39, 8.672, 8.537], [1.964, 0.527, 11.07], [9.075, 6.307, 11.73], [8.609, 2.069, 11.116], [7.994, 9.893, 12.596], [9.632, 4.809, 11.409], [1.323, 4.971, 6.008], [8.034, 4.657, 5.731], [4.728, 7.453, 6.155], [4.507, 6.543, 8.608], [7.152, 0.854, 8.855], [3.943, 8.838, 6.45], [3.114, 8.408, 13.087], [4.949, 4.838, 6.456], [9.957, 4.706, 9.828], [9.481, 3.463, 7.555], [6.614, 1.457, 5.658], [8.233, 0.871, 7.636], [0.058, 4.29, 5.269], [7.108, 10.037, 9.776], [2.755, 3.457, 12.78], [4.003, 7.91, 9.284], [1.112, 4.947, 7.636], [1.286, 8.006, 5.989], [10.088, 1.598, 10.677], [3.753, 2.274, 10.315], [4.82, 10.1, 6.024], [6.773, 6.34, 7.422], [8.612, 3.574, 11.734], [10.014, 7.714, 9.76], [9.26, 3.594, 5.937], [5.319, 1.043, 6.514], [2.703, 3.041, 9.357], [2.809, 7.896, 10.369], [3.545, 1.026, 11.311], [9.29, 6.03, 7.619], [9.034, 8.709, 5.91], [0.013, 8.662, 5.261], [8.076, 6.075, 6.538], [2.578, 8.879, 5.6], [1.52, 6.485, 5.511], [8.101, 0.973, 6.013], [6.521, 9.394, 12.204], [2.428, 7.535, 11.924], [9.866, 7.688, 11.363], [0.82, 7.762, 12.032], [3.565, 8.89, 8.029], [4.25, 2.17, 6.118], [4.596, 10.462, 10.722], [8.131, 1.019, 12.294], [7.647, 5.414, 23.798], [6.105, 6.957, 19.969], [4.935, 5.651, 23.898], [5.406, 8.96, 20.282], [11.168, 3.275, 16.878], [5.804, 3.791, 19.864], [3.367, 3.848, 17.436], [5.051, 1.748, 23.938], [8.959, 0.299, 23.94], [2.86, 4.077, 20.429], [8.416, 3.523, 16.616], [10.327, 8.823, 20.073], [10.246, 5.609, 15.738], [7.716, 7.341, 23.112], [2.152, 3.607, 22.329], [6.013, 7.364, 24.331], [0.732, 3.531, 23.918], [1.025, 5.781, 18.432], [1.347, 10.25, 20.448], [1.693, 3.821, 18.51], [4.56, 6.88, 15.021], [4.648, 2.412, 16.798], [9.076, 1.332, 21.598], [10.516, 3.684, 19.715], [10.309, 9.121, 23.733], [4.125, 9.499, 21.804], [2.473, 7.322, 19.128], [8.158, 5.506, 18.576], [10.263, 1.649, 19.955], [8.775, 8.099, 24.505], [9.062, 6.224, 21.967], [9.925, 5.151, 23.492], [6.442, 1.998, 22.505], [4.552, 5.207, 20.304], [3.465, 2.158, 22.856], [5.645, 5.438, 22.083], [9.433, 10.385, 19.173], [3.08, 5.064, 23.335], [3.729, 10.54, 24.097], [9.234, 9.055, 22.023], [7.137, 3.92, 22.35], [3.656, 0.88, 17.791], [3.608, 1.075, 20.435], [3.437, 6.881, 20.962], [11.008, 6.811, 23.978], [4.924, 8.978, 23.568], [4.483, 5.597, 16.603], [7.511, 0.394, 18.619], [5.382, 3.698, 24.412], [6.243, 10.559, 24.058], [8.77, 3.338, 23.396], [6.58, 0.116, 20.438], [0.954, 7.222, 20.643], [9.716, 5.558, 20.15], [6.266, 6.699, 17.282], [10.136, 1.843, 23.275], [5.845, 4.118, 17.017], [0.957, 0.393, 23.885], [6.244, 1.759, 17.835], [7.278, 3.647, 18.5], [7.579, 0.158, 22.432], [0.629, 7.159, 16.615], [0.948, 8.435, 18.298], [3.628, 7.391, 23.794], [2.438, 0.262, 22.364], [5.298, 2.053, 14.894], [2.044, 6.868, 22.586], [6.549, 8.812, 22.165], [1.06, 1.937, 21.748], [0.731, 5.086, 21.908], [1.586, 8.837, 22.701], [8.195, 4.222, 20.739], [8.148, 9.763, 14.178], [1.866, 10.504, 14.026], [3.741, 2.762, 14.154], [9.058, 9.685, 15.727], [9.932, 3.899, 15.89], [2.809, 0.422, 19.188], [7.676, 1.988, 14.834], [4.024, 6.059, 18.596], [10.434, 0.015, 15.483], [8.041, 0.202, 16.635], [2.725, 6.942, 16.699], [1.52, 1.729, 18.878], [1.355, 8.056, 14.982], [3.785, 1.197, 12.875], [8.494, 2.134, 19.019], [9.835, 3.076, 14.46], [2.752, 2.039, 15.252], [6.812, 8.906, 18.583], [8.95, 7.502, 19.468], [3.204, 7.952, 15.01], [7.195, 7.109, 18.597], [4.065, 4.236, 14.976], [3.647, 9.419, 15.498], [9.306, 8.176, 16.446], [3.623, 9.095, 19.206]]}, "run_times": ["melt and quench of 2 cells with the learned potential PET-MAD, 64 runs (169 atoms): 2,301 to 7,429 s each on 4 vCPUs (AMD EPYC, Intel Xeon).", "r²SCAN relaxation, 128 runs (169 atoms): 111 to 795 s each on 16 vCPUs (AMD EPYC, Intel Xeon).", "HSE06 single point, 4 runs (169 atoms): 723 to 1,147 s each on 16 vCPUs (AMD EPYC, Intel Xeon)."]}